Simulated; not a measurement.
{"material": "amorphous Al₁O₀.₆N₀.₆ on Si", "family": "amorphous insulators on silicon, germanium and other cubic channels", "design": {"channel": "Si", "host": "Al", "guest": null, "share": 0.1, "nitrogen": 0.5}, "what": "one periodic stack of amorphous Al₁O₀.₆N₀.₆ and Si(001), with two interfaces", "formula": "Al71N49O49Si88", "method": "A stack is periodic, with two abrupt interfaces on Si(001), and has no native oxide, interlayer, hydrogen or fixed charge. The insulator has just enough extra anions to take the electrons of the faces' cut bonds. The insulator was melted and quenched between the faces by the learned potential PET-MAD, with every mass set to 25 u, under restraints that keep the channel whole, its back bonds free of anions, the anions apart and the film unpolarised. Then r²SCAN relaxed it for up to about eight steps at one k-point, with the channel's inner planes held, and lined up the two sides by the potentials at their atoms. The insulator's edges are medians over 6 cells of the glass alone, which PET-MAD quenched and r²SCAN relaxed. They are from PBE0 with 1/ε∞ of exact exchange, in one snapshot of PET-MAD's zero-point and 300 K vibrations. The channel's edges are HSE06's at r²SCAN's lattice, with the valence edge raised as spin–orbit coupling raises r²SCAN's. The code is our DFT code, but for the channel's lattice and spin–orbit shift and the glass's ε∞, which are VASP's.", "check_against_measurements": {"summary": "This method failed its check, against internal photoemission from one group on 12 channels and photoemission from seven groups on silicon. Between channels, a change in the insulator's conduction edge over the channel's valence edge was 0.68 eV off (root mean square), where 0.5 was allowed and predicting no change gives 0.70. A change of insulator was 0.69 eV off for electrons, against 0.64, and 0.87 for holes, against 0.92. Without silica, both were about twice as far off as predicting no change. Against internal photoemission, the conduction edges of insulators other than silica lay 0.5 eV too low on silicon, on average, and 0.5 eV too high on germanium. Barriers for holes were 0.7 eV too high on average, and Al₂O₃'s and HfO₂'s on silicon 0.9 to 2.3 eV too high. Nine of the alloy channels weren't compared, SiGe among them. The channel's gap, which the barrier for electrons subtracts, is unchecked, as are the density, the permittivity and the bonds.", "properties": {}}, "caveats": ["The potential feels no long-range field, and it sets where the ions near the interface end up, and so the interface's dipole. Melting eight pairs again in r²SCAN moved their mean barriers by up to 0.7 eV, and the standard errors leave that out.", "A stack has a gap if r²SCAN gives it over 0.3 eV at its one k-point. The others are averaged in, and the mean is unsound if they are the majority.", "By our own rule, a cell is partly crystallised if its cations' strongest Bragg peak is over half a perfect crystal's. Glassy ones have 0.15 to 0.4 of it, and some lie between.", "The hybrid's gaps of these glasses can miss those of real films by about 2 eV either way. Silica's is 9.9 eV against a measured 8.9 (Afanas'ev and Stesmans, 2000)."], "why_null": "On silicon, melts by this potential put the conduction edges of Al₂O₃, AlN and ZrO₂ 0.9 to 1.7 eV below those from internal photoemission, so such melts' barriers are left null where the cations are mostly Al or mostly Zr.", "against_photoemission": "This very pair wasn't compared. In the check's Al₂O₃ on Si, the insulator's conduction edge over the channel's valence edge is 1.37 eV below the median of 4 series of measurements (whose values span 0.6 eV), and the barrier for holes is 1.87 eV above the median of 6 series of measurements (whose values span 1.0 eV). In the check's AlN on Si, the insulator's conduction edge over the channel's valence edge is 1.70 eV below one group's measured value, and the barrier for holes is 0.53 eV below what follows from that group's gap of the insulator. Nitrogen moves the valence edge, and this design may miss by another amount.", "this_stack": {"electron_barrier_ev": null, "hole_barrier_ev": null, "r2scan_gap_at_one_k_point_ev": 0.09}, "mean_of_all_stacks": {"electron_barrier_ev": null, "hole_barrier_ev": null, "percent_with_a_gap": 70.0}, "partly_crystallised": false, "strongest_bragg_peak_of_the_cations": 0.154, "mean_atom_of_the_channel_faces": {"bonds_to_insulator_anions": 1.75, "bonds_to_insulator_cations": 0.125, "bonds_along_the_face": 0.25, "share_with_under_four_bonds": 0.0}, "largest_force_left_ev_angstrom": 0.069, "quench_ps": 14.1, "structure_from_learned_potential": {"lattice_angstrom": [[10.88, 0.0, 0.0], [0.0, 10.88, 0.0], [0.0, 0.0, 33.026]], "sites_fractional": [["Si", 0.9809, 0.9453, 0.4156], ["Si", 0.2827, 0.2799, 0.4168], ["Si", 0.0391, 0.513, 0.4144], ["Si", 0.2372, 0.7289, 0.4117], ["Si", 0.5562, 0.0468, 0.4148], ["Si", 0.7241, 0.2033, 0.4163], ["Si", 0.4788, 0.4792, 0.4147], ["Si", 0.7529, 0.7581, 0.4158], ["Si", 0.1415, 0.3769, 0.3698], ["Si", 0.3875, 0.1309, 0.3749], ["Si", 0.1249, 0.8643, 0.3695], ["Si", 0.3771, 0.6188, 0.37], ["Si", 0.6265, 0.3637, 0.3751], ["Si", 0.8802, 0.112, 0.3753], ["Si", 0.6264, 0.879, 0.3722], ["Si", 0.8737, 0.6145, 0.3759], ["Si", 0.0023, 0.2479, 0.3329], ["Si", 0.2533, 0.0031, 0.3327], ["Si", 0.9934, 0.7427, 0.3303], ["Si", 0.253, 0.5028, 0.3274], ["Si", 0.502, 0.2504, 0.3299], ["Si", 0.754, 0.9994, 0.33], ["Si", 0.5008, 0.7516, 0.3308], ["Si", 0.7485, 0.4946, 0.3323], ["Si", 0.125, 0.125, 0.2882], ["Si", 0.375, 0.375, 0.2882], ["Si", 0.125, 0.625, 0.2882], ["Si", 0.375, 0.875, 0.2882], ["Si", 0.625, 0.125, 0.2882], ["Si", 0.875, 0.375, 0.2882], ["Si", 0.625, 0.625, 0.2882], ["Si", 0.875, 0.875, 0.2882], ["Si", 0.0, 0.0, 0.2471], ["Si", 0.25, 0.25, 0.2471], ["Si", 0.0, 0.5, 0.2471], ["Si", 0.25, 0.75, 0.2471], ["Si", 0.5, 0.0, 0.2471], ["Si", 0.75, 0.25, 0.2471], ["Si", 0.5, 0.5, 0.2471], ["Si", 0.75, 0.75, 0.2471], ["Si", 0.125, 0.375, 0.2059], ["Si", 0.375, 0.125, 0.2059], ["Si", 0.125, 0.875, 0.2059], ["Si", 0.375, 0.625, 0.2059], ["Si", 0.625, 0.375, 0.2059], ["Si", 0.875, 0.125, 0.2059], ["Si", 0.625, 0.875, 0.2059], ["Si", 0.875, 0.625, 0.2059], ["Si", 0.0, 0.25, 0.1647], ["Si", 0.25, 0.0, 0.1647], ["Si", 0.0, 0.75, 0.1647], ["Si", 0.25, 0.5, 0.1647], ["Si", 0.5, 0.25, 0.1647], ["Si", 0.75, 0.0, 0.1647], ["Si", 0.5, 0.75, 0.1647], ["Si", 0.75, 0.5, 0.1647], ["Si", 0.125, 0.125, 0.1235], ["Si", 0.375, 0.375, 0.1235], ["Si", 0.125, 0.625, 0.1235], ["Si", 0.375, 0.875, 0.1235], ["Si", 0.625, 0.125, 0.1235], ["Si", 0.875, 0.375, 0.1235], ["Si", 0.625, 0.625, 0.1235], ["Si", 0.875, 0.875, 0.1235], ["Si", 0.9996, 0.0043, 0.082], ["Si", 0.2429, 0.2542, 0.0819], ["Si", 0.9973, 0.5047, 0.082], ["Si", 0.2439, 0.7539, 0.0827], ["Si", 0.4926, 0.0116, 0.0824], ["Si", 0.7496, 0.2514, 0.079], ["Si", 0.5028, 0.5054, 0.0826], ["Si", 0.7473, 0.7466, 0.0833], ["Si", 0.1262, 0.3868, 0.0407], ["Si", 0.366, 0.1374, 0.0387], ["Si", 0.1142, 0.8728, 0.0399], ["Si", 0.3776, 0.6364, 0.0443], ["Si", 0.6268, 0.3892, 0.0389], ["Si", 0.8877, 0.1308, 0.0373], ["Si", 0.6261, 0.8837, 0.0465], ["Si", 0.8678, 0.6229, 0.0399], ["Si", 0.9936, 0.2866, 0.9938], ["Si", 0.2479, 0.9896, 0.9991], ["Si", 0.9527, 0.7814, 0.0004], ["Si", 0.2713, 0.5013, 0.0021], ["Si", 0.4698, 0.2963, 0.9997], ["Si", 0.7972, 0.9529, 0.0078], ["Si", 0.4747, 0.7907, 0.0046], ["Si", 0.7734, 0.4857, 0.991], ["N", 0.7599, 0.2351, 0.5511], ["Al", 0.4628, 0.5018, 0.5725], ["Al", 0.197, 0.2284, 0.766], ["N", 0.8725, 0.8463, 0.4338], ["N", 0.1659, 0.2124, 0.8728], ["Al", 0.8809, 0.2931, 0.9246], ["Al", 0.5997, 0.966, 0.5106], ["Al", 0.708, 0.8153, 0.8464], ["N", 0.3662, 0.3961, 0.9838], ["O", 0.2667, 0.1217, 0.8001], ["O", 0.3691, 0.8976, 0.9851], ["Al", 0.9775, 0.4662, 0.7708], ["O", 0.7294, 0.9816, 0.9637], ["Al", 0.3976, 0.7263, 0.553], ["Al", 0.9823, 0.9871, 0.7245], ["N", 0.9495, 0.3537, 0.8747], ["Al", 0.9914, 0.947, 0.8375], ["N", 0.3282, 0.3254, 0.7487], ["Al", 0.4322, 0.7311, 0.8017], ["O", 0.4366, 0.2801, 0.5241], ["N", 0.2684, 0.1269, 0.5782], ["Al", 0.3588, 0.4136, 0.4991], ["Al", 0.2331, 0.9677, 0.7789], ["N", 0.778, 0.2421, 0.4638], ["Al", 0.5591, 0.5406, 0.8509], ["O", 0.3698, 0.8709, 0.7851], ["O", 0.7552, 0.7139, 0.7475], ["Al", 0.1205, 0.7424, 0.5913], ["Al", 0.113, 0.3614, 0.8992], ["N", 0.9956, 0.8561, 0.5961], ["Al", 0.0972, 0.178, 0.5643], ["Al", 0.6561, 0.2915, 0.6561], ["Al", 0.5109, 0.7721, 0.6369], ["Al", 0.1014, 0.3215, 0.4837], ["N", 0.7086, 0.7695, 0.9008], ["Al", 0.5781, 0.2985, 0.8318], ["N", 0.4903, 0.815, 0.5148], ["N", 0.7046, 0.473, 0.667], ["N", 0.0246, 0.1757, 0.5124], ["Al", 0.5679, 0.0378, 0.601], ["N", 0.1871, 0.2176, 0.4499], ["Al", 0.7529, 0.4064, 0.5598], ["Al", 0.3678, 0.9671, 0.9277], ["O", 0.4699, 0.4271, 0.822], ["N", 0.8232, 0.009, 0.754], ["O", 0.411, 0.5623, 0.6834], ["O", 0.5562, 0.2253, 0.9682], ["O", 0.2815, 0.2321, 0.6615], ["Al", 0.7542, 0.904, 0.6522], ["N", 0.74, 0.5661, 0.9489], ["O", 0.907, 0.953, 0.6736], ["Al", 0.2945, 0.9628, 0.6025], ["N", 0.3504, 0.9755, 0.8714], ["Al", 0.8815, 0.4908, 0.6935], ["Al", 0.8339, 0.461, 0.8563], ["Al", 0.8562, 0.8929, 0.5654], ["O", 0.6957, 0.7375, 0.465], ["Al", 0.3068, 0.1359, 0.8509], ["Al", 0.8518, 0.3868, 0.4737], ["O", 0.4489, 0.7965, 0.6888], ["O", 0.5948, 0.4103, 0.5663], ["Al", 0.6446, 0.1223, 0.9427], ["N", 0.1823, 0.5131, 0.8981], ["Al", 0.685, 0.6027, 0.7759], ["O", 0.8158, 0.249, 0.6344], ["Al", 0.1414, 0.0857, 0.4786], ["N", 0.523, 0.9951, 0.461], ["O", 0.5082, 0.332, 0.6828], ["Al", 0.7542, 0.604, 0.6356], ["O", 0.0041, 0.5568, 0.7256], ["O", 0.2625, 0.8146, 0.5735], ["Al", 0.8095, 0.1398, 0.5946], ["Al", 0.076, 0.6915, 0.7453], ["O", 0.183, 0.7786, 0.9027], ["O", 0.0483, 0.1447, 0.6645], ["O", 0.8319, 0.4767, 0.5176], ["Al", 0.3274, 0.5785, 0.8821], ["O", 0.4732, 0.1851, 0.8535], ["N", 0.8715, 0.3722, 0.9763], ["O", 0.1358, 0.626, 0.4275], ["O", 0.8617, 0.7477, 0.5318], ["N", 0.3261, 0.4258, 0.6004], ["N", 0.5454, 0.7562, 0.9626], ["N", 0.9849, 0.7419, 0.9488], ["O", 0.3799, 0.0759, 0.7034], ["Al", 0.3725, 0.1262, 0.5321], ["Al", 0.0337, 0.5615, 0.6348], ["O", 0.0555, 0.6126, 0.7949], ["Al", 0.8384, 0.6771, 0.9206], ["Al", 0.9373, 0.6648, 0.8263], ["Al", 0.8207, 0.8324, 0.4866], ["O", 0.3319, 0.6983, 0.8442], ["Al", 0.074, 0.8788, 0.9261], ["N", 0.7428, 0.9822, 0.6015], ["Al", 0.5758, 0.2396, 0.5565], ["Al", 0.9047, 0.599, 0.5497], ["N", 0.3769, 0.3886, 0.4411], ["O", 0.4014, 0.6153, 0.7643], ["N", 0.7664, 0.1808, 0.9122], ["Al", 0.4724, 0.9618, 0.6815], ["Al", 0.129, 0.6386, 0.9305], ["O", 0.195, 0.6048, 0.977], ["Al", 0.5577, 0.482, 0.6954], ["O", 0.841, 0.5306, 0.8056], ["N", 0.1365, 0.8969, 0.819], ["Al", 0.3879, 0.9065, 0.4772], ["N", 0.1397, 0.0632, 0.7361], ["N", 0.5997, 0.4701, 0.7503], ["N", 0.4487, 0.6516, 0.6032], ["N", 0.6821, 0.2336, 0.7943], ["N", 0.9965, 0.4283, 0.4546], ["Al", 0.1023, 0.1154, 0.9163], ["N", 0.5285, 0.0696, 0.5468], ["O", 0.6759, 0.4238, 0.8572], ["N", 0.046, 0.2497, 0.9453], ["N", 0.4524, 0.9325, 0.6238], ["O", 0.5501, 0.5703, 0.4454], ["Al", 0.7688, 0.091, 0.8025], ["N", 0.987, 0.9893, 0.8972], ["O", 0.7035, 0.2278, 0.707], ["O", 0.0649, 0.3203, 0.79], ["N", 0.5444, 0.2098, 0.6143], ["O", 0.3073, 0.7993, 0.4482], ["O", 0.1819, 0.6396, 0.6377], ["O", 0.7953, 0.5451, 0.5869], ["Al", 0.2523, 0.8418, 0.8534], ["Al", 0.0179, 0.239, 0.837], ["Al", 0.5364, 0.6677, 0.4871], ["O", 0.0586, 0.9714, 0.4562], ["O", 0.8565, 0.3965, 0.7392], ["N", 0.5996, 0.6835, 0.8191], ["O", 0.2859, 0.0229, 0.4988], ["Al", 0.9862, 0.2702, 0.6379], ["Al", 0.2014, 0.095, 0.682], ["Al", 0.8415, 0.1452, 0.5078], ["Al", 0.6308, 0.8741, 0.936], ["N", 0.9161, 0.104, 0.831], ["N", 0.6375, 0.9775, 0.6835], ["Al", 0.1675, 0.4386, 0.5693], ["Al", 0.4306, 0.448, 0.7695], ["N", 0.8684, 0.8176, 0.822], ["N", 0.2029, 0.3969, 0.5185], ["N", 0.7839, 0.9747, 0.5148], ["Al", 0.0199, 0.988, 0.6327], ["Al", 0.5961, 0.6354, 0.9296], ["Al", 0.3302, 0.5641, 0.635], ["O", 0.9872, 0.8292, 0.7423], ["N", 0.5334, 0.0077, 0.9224], ["Al", 0.7092, 0.3309, 0.7501], ["N", 0.4825, 0.5656, 0.898], ["Al", 0.7204, 0.072, 0.7161], ["Al", 0.3867, 0.2467, 0.7035], ["O", 0.9731, 0.105, 0.5938], ["O", 0.2125, 0.7306, 0.7244], ["O", 0.8998, 0.606, 0.8759], ["O", 0.6791, 0.7516, 0.6396], ["Al", 0.3598, 0.6878, 0.7169], ["Al", 0.8392, 0.8372, 0.7653], ["Al", 0.3578, 0.2544, 0.614], ["N", 0.2001, 0.0047, 0.9483], ["N", 0.055, 0.5815, 0.5766], ["Al", 0.5254, 0.0309, 0.8665], ["O", 0.9937, 0.4187, 0.6591], ["O", 0.187, 0.9706, 0.6441], ["N", 0.4293, 0.569, 0.5217], ["Al", 0.8307, 0.0655, 0.8795], ["N", 0.6829, 0.9909, 0.8454], ["O", 0.9009, 0.6277, 0.6574], ["O", 0.074, 0.3172, 0.5925]]}, "structure_after_r2scan": {"lattice_angstrom": [[10.88, 0.0, 0.0], [0.0, 10.88, 0.0], [0.0, 0.0, 33.026]], "sites_fractional": [["Si", 0.9805, 0.9494, 0.4142], ["Si", 0.2824, 0.2848, 0.4165], ["Si", 0.0376, 0.5161, 0.4142], ["Si", 0.2359, 0.7308, 0.4108], ["Si", 0.5567, 0.0513, 0.4139], ["Si", 0.7236, 0.2064, 0.4153], ["Si", 0.4789, 0.4834, 0.4134], ["Si", 0.752, 0.7625, 0.4151], ["Si", 0.1364, 0.3783, 0.3684], ["Si", 0.3852, 0.1312, 0.3732], ["Si", 0.1247, 0.8667, 0.3687], ["Si", 0.3758, 0.6212, 0.3694], ["Si", 0.6268, 0.3661, 0.3747], ["Si", 0.8795, 0.1146, 0.3747], ["Si", 0.6233, 0.8801, 0.3706], ["Si", 0.8733, 0.6167, 0.3745], ["Si", 0.0009, 0.2472, 0.3322], ["Si", 0.2526, 0.0031, 0.332], ["Si", 0.9945, 0.7441, 0.33], ["Si", 0.2528, 0.5024, 0.3274], ["Si", 0.5025, 0.2521, 0.3297], ["Si", 0.7541, 0.0001, 0.3299], ["Si", 0.4999, 0.7514, 0.3302], ["Si", 0.7482, 0.495, 0.332], ["Si", 0.125, 0.125, 0.2882], ["Si", 0.375, 0.375, 0.2882], ["Si", 0.125, 0.625, 0.2882], ["Si", 0.375, 0.875, 0.2882], ["Si", 0.625, 0.125, 0.2882], ["Si", 0.875, 0.375, 0.2882], ["Si", 0.625, 0.625, 0.2882], ["Si", 0.875, 0.875, 0.2882], ["Si", 0.0, 0.0, 0.2471], ["Si", 0.25, 0.25, 0.2471], ["Si", 0.0, 0.5, 0.2471], ["Si", 0.25, 0.75, 0.2471], ["Si", 0.5, 0.0, 0.2471], ["Si", 0.75, 0.25, 0.2471], ["Si", 0.5, 0.5, 0.2471], ["Si", 0.75, 0.75, 0.2471], ["Si", 0.125, 0.375, 0.2059], ["Si", 0.375, 0.125, 0.2059], ["Si", 0.125, 0.875, 0.2059], ["Si", 0.375, 0.625, 0.2059], ["Si", 0.625, 0.375, 0.2059], ["Si", 0.875, 0.125, 0.2059], ["Si", 0.625, 0.875, 0.2059], ["Si", 0.875, 0.625, 0.2059], ["Si", 0.0, 0.25, 0.1647], ["Si", 0.25, 0.0, 0.1647], ["Si", 0.0, 0.75, 0.1647], ["Si", 0.25, 0.5, 0.1647], ["Si", 0.5, 0.25, 0.1647], ["Si", 0.75, 0.0, 0.1647], ["Si", 0.5, 0.75, 0.1647], ["Si", 0.75, 0.5, 0.1647], ["Si", 0.125, 0.125, 0.1235], ["Si", 0.375, 0.375, 0.1235], ["Si", 0.125, 0.625, 0.1235], ["Si", 0.375, 0.875, 0.1235], ["Si", 0.625, 0.125, 0.1235], ["Si", 0.875, 0.375, 0.1235], ["Si", 0.625, 0.625, 0.1235], ["Si", 0.875, 0.875, 0.1235], ["Si", 0.9999, 0.0031, 0.0816], ["Si", 0.2437, 0.2537, 0.0818], ["Si", 0.9975, 0.5037, 0.0816], ["Si", 0.2434, 0.7525, 0.0825], ["Si", 0.4945, 0.0095, 0.0823], ["Si", 0.7505, 0.2494, 0.079], ["Si", 0.5029, 0.5032, 0.0824], ["Si", 0.7463, 0.7452, 0.0829], ["Si", 0.1219, 0.3805, 0.0403], ["Si", 0.3628, 0.1311, 0.0392], ["Si", 0.1119, 0.8687, 0.0394], ["Si", 0.3779, 0.6345, 0.0444], ["Si", 0.6295, 0.3879, 0.0392], ["Si", 0.8857, 0.127, 0.0364], ["Si", 0.6231, 0.8792, 0.0456], ["Si", 0.8649, 0.6184, 0.0396], ["Si", 0.9906, 0.2798, 0.9926], ["Si", 0.2459, 0.9834, 0.9982], ["Si", 0.9505, 0.7758, 0.9998], ["Si", 0.2687, 0.4968, 0.0026], ["Si", 0.4705, 0.2871, 0.0011], ["Si", 0.7945, 0.9483, 0.007], ["Si", 0.4725, 0.786, 0.0034], ["Si", 0.7717, 0.4804, 0.99], ["N", 0.7588, 0.2387, 0.5493], ["Al", 0.4612, 0.5042, 0.5707], ["Al", 0.1934, 0.2218, 0.7642], ["N", 0.8709, 0.8512, 0.4317], ["N", 0.1614, 0.2057, 0.8712], ["Al", 0.8774, 0.2866, 0.9234], ["Al", 0.6, 0.9688, 0.5094], ["Al", 0.7043, 0.8081, 0.8451], ["N", 0.3667, 0.3898, 0.9866], ["O", 0.264, 0.1153, 0.7983], ["O", 0.3662, 0.8913, 0.9845], ["Al", 0.9739, 0.4597, 0.7692], ["O", 0.7271, 0.9737, 0.9625], ["Al", 0.3958, 0.729, 0.5518], ["Al", 0.9784, 0.9812, 0.7232], ["N", 0.9456, 0.3458, 0.8734], ["Al", 0.9881, 0.9388, 0.836], ["N", 0.3224, 0.3213, 0.7466], ["Al", 0.428, 0.7257, 0.7998], ["O", 0.4354, 0.2829, 0.5216], ["N", 0.2669, 0.1283, 0.5761], ["Al", 0.357, 0.4176, 0.4982], ["Al", 0.2299, 0.9616, 0.7769], ["N", 0.7771, 0.2444, 0.4627], ["Al", 0.5549, 0.5341, 0.8492], ["O", 0.3674, 0.8647, 0.7816], ["O", 0.7511, 0.707, 0.7459], ["Al", 0.1179, 0.7442, 0.5899], ["Al", 0.109, 0.3549, 0.8976], ["N", 0.9939, 0.8583, 0.5939], ["Al", 0.0958, 0.1787, 0.5628], ["Al", 0.6541, 0.2906, 0.6544], ["Al", 0.5089, 0.7727, 0.635], ["Al", 0.0986, 0.324, 0.4828], ["N", 0.7038, 0.7614, 0.8995], ["Al", 0.5736, 0.292, 0.8296], ["N", 0.4896, 0.8176, 0.5134], ["N", 0.7025, 0.4719, 0.6653], ["N", 0.0238, 0.1792, 0.5104], ["Al", 0.5656, 0.0402, 0.5992], ["N", 0.1832, 0.2212, 0.4476], ["Al", 0.752, 0.4094, 0.5589], ["Al", 0.3647, 0.9599, 0.9262], ["O", 0.4653, 0.421, 0.8201], ["N", 0.819, 0.0024, 0.7526], ["O", 0.4097, 0.5606, 0.6814], ["O", 0.5595, 0.2161, 0.9705], ["O", 0.2793, 0.2317, 0.6594], ["Al", 0.7517, 0.9053, 0.6504], ["N", 0.7365, 0.5605, 0.948], ["O", 0.9051, 0.9525, 0.6716], ["Al", 0.2928, 0.9638, 0.6007], ["N", 0.3485, 0.9684, 0.8699], ["Al", 0.8789, 0.4884, 0.6922], ["Al", 0.8301, 0.4535, 0.8547], ["Al", 0.8546, 0.8964, 0.5641], ["O", 0.6953, 0.7417, 0.4632], ["Al", 0.3026, 0.1285, 0.8493], ["Al", 0.8479, 0.3905, 0.4728], ["O", 0.4443, 0.7951, 0.6866], ["O", 0.5936, 0.4136, 0.564], ["Al", 0.6429, 0.1147, 0.9421], ["N", 0.1788, 0.5068, 0.8971], ["Al", 0.6798, 0.5966, 0.7742], ["O", 0.8147, 0.2506, 0.6325], ["Al", 0.14, 0.0894, 0.4773], ["N", 0.5238, 0.9954, 0.4593], ["O", 0.5059, 0.3304, 0.6812], ["Al", 0.752, 0.6051, 0.6348], ["O", 0.0014, 0.5512, 0.7244], ["O", 0.2596, 0.816, 0.5711], ["Al", 0.807, 0.1421, 0.593], ["Al", 0.0729, 0.6856, 0.7441], ["O", 0.1812, 0.7721, 0.9022], ["O", 0.0471, 0.1445, 0.6615], ["O", 0.8308, 0.4801, 0.5165], ["Al", 0.3234, 0.5729, 0.8804], ["O", 0.4692, 0.1789, 0.8519], ["N", 0.8692, 0.3664, 0.9754], ["O", 0.1344, 0.6278, 0.4264], ["O", 0.8608, 0.7505, 0.5298], ["N", 0.3245, 0.4277, 0.5982], ["N", 0.5396, 0.7507, 0.9607], ["N", 0.9821, 0.7345, 0.9478], ["O", 0.3757, 0.0749, 0.7011], ["Al", 0.3719, 0.1296, 0.5305], ["Al", 0.0316, 0.5629, 0.6337], ["O", 0.0523, 0.6054, 0.7936], ["Al", 0.8348, 0.6703, 0.9194], ["Al", 0.9333, 0.6569, 0.8248], ["Al", 0.8208, 0.8361, 0.4853], ["O", 0.3276, 0.6928, 0.8424], ["Al", 0.0713, 0.872, 0.9256], ["N", 0.74, 0.9843, 0.5996], ["Al", 0.5752, 0.2429, 0.5547], ["Al", 0.9029, 0.6027, 0.5489], ["N", 0.376, 0.3928, 0.4392], ["O", 0.3986, 0.6103, 0.7623], ["N", 0.7636, 0.1736, 0.9113], ["Al", 0.4692, 0.9604, 0.6799], ["Al", 0.127, 0.6322, 0.9298], ["O", 0.1956, 0.5985, 0.976], ["Al", 0.5556, 0.4802, 0.6938], ["O", 0.8379, 0.5231, 0.804], ["N", 0.1339, 0.8911, 0.8173], ["Al", 0.3875, 0.9081, 0.4762], ["N", 0.1355, 0.0583, 0.7341], ["N", 0.5958, 0.4642, 0.7487], ["N", 0.4461, 0.653, 0.6011], ["N", 0.6764, 0.2255, 0.7918], ["N", 0.9927, 0.4286, 0.4529], ["Al", 0.0987, 0.1089, 0.9148], ["N", 0.5277, 0.0734, 0.5447], ["O", 0.6718, 0.4169, 0.8551], ["N", 0.0436, 0.2438, 0.9441], ["N", 0.4507, 0.9331, 0.6215], ["O", 0.5499, 0.575, 0.4438], ["Al", 0.7643, 0.0838, 0.8012], ["N", 0.9842, 0.9816, 0.8961], ["O", 0.7017, 0.2241, 0.7047], ["O", 0.0601, 0.3128, 0.7883], ["N", 0.5432, 0.2119, 0.6122], ["O", 0.3074, 0.8011, 0.4468], ["O", 0.1802, 0.6408, 0.6358], ["O", 0.7932, 0.5487, 0.5857], ["Al", 0.2477, 0.8355, 0.8524], ["Al", 0.0142, 0.2312, 0.8354], ["Al", 0.5337, 0.6702, 0.4861], ["O", 0.0594, 0.9748, 0.4544], ["O", 0.853, 0.3915, 0.7373], ["N", 0.5948, 0.6775, 0.8175], ["O", 0.2872, 0.0286, 0.4959], ["Al", 0.9848, 0.2714, 0.6359], ["Al", 0.1987, 0.0937, 0.6802], ["Al", 0.8405, 0.148, 0.5067], ["Al", 0.6275, 0.8679, 0.9345], ["N", 0.9121, 0.0962, 0.8298], ["N", 0.6343, 0.976, 0.6818], ["Al", 0.1659, 0.4412, 0.5678], ["Al", 0.4257, 0.4425, 0.7676], ["N", 0.8646, 0.8102, 0.8205], ["N", 0.2005, 0.4011, 0.5166], ["N", 0.7834, 0.9779, 0.513], ["Al", 0.0178, 0.9894, 0.6308], ["Al", 0.5925, 0.6294, 0.928], ["Al", 0.3283, 0.5653, 0.6334], ["O", 0.9831, 0.823, 0.7406], ["N", 0.5297, 0.0026, 0.9216], ["Al", 0.7059, 0.3254, 0.7482], ["N", 0.4784, 0.5587, 0.8964], ["Al", 0.7157, 0.0689, 0.7153], ["Al", 0.3839, 0.2453, 0.7015], ["O", 0.9699, 0.1053, 0.5909], ["O", 0.2083, 0.7233, 0.7223], ["O", 0.8946, 0.5987, 0.8744], ["O", 0.6771, 0.7526, 0.6374], ["Al", 0.3572, 0.6856, 0.7153], ["Al", 0.835, 0.8305, 0.7637], ["Al", 0.3563, 0.256, 0.6123], ["N", 0.1982, 0.999, 0.9473], ["N", 0.0534, 0.5832, 0.5751], ["Al", 0.523, 0.0259, 0.8655], ["O", 0.9922, 0.4191, 0.6572], ["O", 0.1851, 0.9709, 0.6417], ["N", 0.4271, 0.5725, 0.5199], ["Al", 0.8274, 0.0581, 0.8785], ["N", 0.6797, 0.9839, 0.8445], ["O", 0.8987, 0.6271, 0.6565], ["O", 0.0726, 0.3183, 0.5903]]}, "definitions": "The barrier for holes is the channel's valence edge less the insulator's, and that for electrons is the insulator's conduction edge less the channel's. By our own rule, the glass's valence edge passes over one filled level for every 20 anions, which in oxides usually puts it 0.2 to 0.7 eV under the highest, and with nitrogen can put it further. Its conduction edge passes over up to as many empty levels that are spread over fewer than ten atoms.", "run_times": ["r²SCAN and HSE06 on the channel's crystal in our DFT code (8 atoms): 26 s on 16 vCPUs (Intel Xeon).", "melt, quench and vibrations of the glass with PET-MAD, 6 runs (132 atoms): 2,852 to 2,933 s each on 4 vCPUs (AMD EPYC).", "r²SCAN relaxation of the glass in our DFT code, 6 runs (132 atoms): 133 to 817 s each on 16 vCPUs (AMD EPYC, Intel Xeon).", "levels of the glass in our DFT code, once with HSE06 and twice with dielectric-dependent PBE0, 6 runs (132 atoms): 118 to 254 s each on 16 vCPUs (AMD EPYC, Intel Xeon).", "melt and quench of the insulator on the channel with PET-MAD, 10 runs (257 atoms): 627 to 2,092 s each on 16 vCPUs (AMD EPYC, Intel Xeon).", "r²SCAN relaxation of the stack in our DFT code, 10 runs (257 atoms): 96 to 181 s each on 16 vCPUs (AMD EPYC, Intel Xeon)."]}